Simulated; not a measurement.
{"formula": "NbCoAs", "space_group": "Pnma", "property": "surface energy and work function", "of": {"face": "(0 0 1)", "termination": "Nb, with As at 0.36 Å beneath it as cut"}, "method": {"name": "r²SCAN on a slab", "program": "dft", "known_error": "In our r²SCAN tests on four faces of Fe and Ni, work functions were 0.25 to 1.0 eV too low, and Fe's mean surface energy matched measurement; other magnets' are untested."}, "notes": ["The slab was started in the crystal's magnetic order, and no other was tried at the face.", "The surface stress is rough: in our test on one face of a metal, it went from 0.8 to 1.9 N/m with the mesh and the thickness.", "The moments are sizes, for each element's outermost atoms, however deep those lie. Each is within a sphere whose radius is about 0.4 of its atom's shortest bond, so a change in that bond at the face changes the value by that alone.", "The cut breaks 25.6 Nb–Co (2.84 to 2.93 Å), 17.1 Nb–As (2.69 Å), 8.5 Co–As (2.39 Å) and 8.5 Nb–Nb (3.35 Å) bonds per nm², for the two new faces together.", "The slab is bare and stoichiometric. A learned potential (PET-OMat) chose its cut and starting positions, from which r²SCAN relaxed it. A reconstruction may have been missed, and no other thickness was tried.", "The remaining notes are on the crystal's structure and ground state.", "r²SCAN puts the magnetic metals Cr, Fe and Co too low in energy beside many of their compounds, so one that has been made can seem unstable, most of all where that element is among its competing phases.", "r²SCAN can give a metal moments that are too large, or that the real one lacks, and can choose the wrong order."], "structure": {"cell": {"a": 6.302, "b": 3.715, "c": 7.139}, "sites": [["Nb", "4c", 0.02, 0.25, 0.1712], ["Co", "4c", 0.1462, 0.25, 0.5659], ["As", "4c", 0.28, 0.25, 0.8793]], "relaxed_in": "r²SCAN", "starting_structure": "a calculated one from the Materials Project", "slab": {"atoms": 24, "thickness_A": 14.3, "surface_cell": {"a": 3.71, "b": 6.3, "gamma": 90.0}}}, "values": {"surface_energy_J_per_m2": 2.07, "work_function_eV": 3.99, "tensile_surface_stress_averaged_over_directions_N_per_m": 3.1, "outer_atoms_move_out_from_slab_middle_A": {"Nb": -0.18}, "moment_within_spheres_of_topmost_atoms_μB": {"Co": 1.54}, "their_moment_within_spheres_in_the_crystal_μB": {"Co": 0.84}}, "ground_state": {"method": "r²SCAN", "program": "dft", "energy_above_hull_meV_per_atom": 32, "magnetic_order": "ferromagnetic"}, "notes_on_the_results": {"notes": ["Another cut of this face gives 2.0 J/m²."]}, "run_times": {"this_property": ["The learned potential PET-OMat, first guess at the structure, which DFT may not use (12 atoms): 9 s on 4 vCPUs (AMD EPYC).", "The learned potential PET-OMat, screening and relaxations of candidate slabs, 3 runs (at most 96 atoms): from 61 s (1 face) to 4.6 min (13 faces) on 16 vCPUs (AMD EPYC), summing to 6.7 min.", "r²SCAN relaxation in a fixed cell, 4 runs (spin-polarised, cell with vacuum, 6 steps): from 87 s (24 atoms, 60 k-points) to 5.0 min (48 atoms, 30 k-points) on 16 vCPUs (AMD EPYC), summing to 14 min.", "r²SCAN single point, 7 runs (spin-polarised): from 33 s (12 atoms, 1,350 k-points) to 5.7 min (60 atoms, 48 k-points, cell with vacuum) on 16 vCPUs (AMD EPYC), summing to 16 min.", "Together these used 9.6 vCPU-hours.", "These runs were for 4 cuts of its faces together."]}}